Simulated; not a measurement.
{"formula": "TaRhPt2", "space_group": "Amm2", "property": "optical response and colour of a metal", "method": {"name": "r²SCAN", "program": "dft", "known_error": "In our tests on 21 metals, its reflectance near 633 nm missed the measured one by 4 percentage points in the median, but by 19 to 28 in copper, TiN and AuAl₂, and in an earlier test by 38 in VN."}, "notes": ["The spectrum is that of independent particles, without local fields or spin–orbit coupling. The free electrons' damping isn't calculated, but taken as 0.1 eV. The transitions between bands are smeared by 0.1 eV, and their lifetimes, which would smooth peaks and dips, are left out.", "A reflectance is a flat surface's at normal incidence, and the colour is that of its mirror reflection in daylight. They and ε are means over polarisations. The film is free-standing and has that mean ε, and the sunlight is AM1.5G. The sphere is far smaller than the wavelength, and a value for a range is a mean over photon energy.", "The lowest plasmon is taken as the first energy at which ε₁ rises through zero with an ε₂ under 2, or under 5 if that zero is sharp."], "structure": {"cell": {"a": 4.487, "b": 5.615, "c": 9.64}, "sites": [["Ta", "2a", 0, 0, 0], ["Ta", "2b", 0.5, 0, 0.329], ["Rh", "4d", 0, 0.2487, 0.7498], ["Pt", "2a", 0, 0, 0.4973], ["Pt", "2b", 0.5, 0, 0.8305], ["Pt", "4e", 0.5, 0.2485, 0.0831]], "relaxed_in": "r²SCAN", "starting_structure": "a guess, made by putting other elements into another crystal's structure, and relaxing or resizing it with learned potentials"}, "values": {"unscreened_plasma_energy_of_free_electrons_eV": 2.0, "least_unscreened_plasma_energy_over_polarisations_eV": 1.83, "polarisation_of_plasmon_and_onset": "along c", "lowest_plasmon_eV": null, "interband_onset_eV": null, "reflectance_percent": {"450 nm": 57, "550 nm": 57, "633 nm": 57, "650 nm": 56}, "permittivity_at_633_nm": {"ε1": 20, "ε2": 32}, "interband_ε2": {"0.5 eV": 40, "0.75 eV": 34, "1 eV": 34, "1.25 eV": 33, "1.5 eV": 29, "2 eV": 33, "3 eV": 31, "5 eV": 11}, "colour_CIELAB": {"L*": 80, "a*": 0, "b*": 0, "C*": 1}, "sunlight_absorbed_by_an_opaque_piece_percent": 43, "daylight_through_a_10_nm_film_percent": 12, "width_of_hyperbolic_range_eV": 0.0, "absorption_of_a_small_sphere_in_water_um2_per_um3": {"400 to 700 nm": 6.9, "700 to 1350 nm": 2.6}, "mean_interband_ε2_from_800_to_2500_nm": 34}, "ground_state": {"method": "r²SCAN", "program": "dft", "energy_above_hull_meV_per_atom": 19, "magnetic_order": "none"}, "notes_on_the_results": {"notes": ["The free electrons' plasma energy is 2.00 eV (1.8 along a, 2.1 along b and 2.1 along c). The plasmon is given for light polarised along c, where the crystal conducts best. That polarisation's ε₁ first rises through zero at 0.22 eV, but with an ε₂ of 64 that is too damped to count as a plasmon. That polarisation has no plasmon up to 24 eV.", "Up to 8 eV, the mean ε₂ of the transitions between bands has a local peak of 34 at 2.4 eV. For light polarised along c, the ε₂ of the transitions between bands is already over 1 at 0.3 eV, the lowest energy that is looked at, so no onset is given.", "At 633 nm, depending on the polarisation, it reflects 55% along a, 57% along b and 58% along c, a contrast of 3 points.", "The absorption of a small sphere of it in water has no strong, clear peak between 0.5 and 5 eV, but rises to 47 μm² per μm³ by 5 eV. The sphere's plasmon needs ε₁ near −3.5 and a small ε₂.", "From 3.14 eV to 3.59 eV, ε₁ is negative for one polarisation and positive for another. But to count as hyperbolic it has to be larger in size than ε₂ in both, and no such range is 0.05 eV wide. Within that stretch it comes nearest at 3.32 eV, where ε is 4.0 + 25i along a, −2.1 + 29i along b and −5.8 + 36i along c.", "The remaining notes are on the crystal's structure and ground state.", "The crystal lies 19 meV per atom above another structure of this formula, one from our own calculations in space group Cmcm."]}, "run_times": {"this_property": ["r²SCAN single point with independent-particle optics (8 atoms, 504 k-points, 252-point k-mesh for the optics, 145 bands, k·p interpolation between the k-points): 2.4 min on 4 vCPUs (AMD EPYC)."]}}